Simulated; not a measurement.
{"formula": "CsRbPdI4", "space_group": "Pmmm", "property": "electric field gradients and quadrupole couplings", "method": {"name": "r²SCAN+rVV10", "program": "dft", "known_error": "In our tests on 74 crystals, 83 quadrupole couplings of various elements lay typically 10% from the measured ones, and within 25% four times in five, though small ones can be far off."}, "notes": ["The gradients are for atoms at rest. Vzz is the tensor's principal value of largest size. A coupling is the size of eQVzz/h, for the isotope's tabulated quadrupole moment Q (Stone, IAEA, INDC(NDS)-0833, 2021).", "Spin–orbit coupling is left out, which can move the gradients at and beside I. In our tests it moved some heavy elements' by next to nothing, and Bi's in Bi₂Se₃ by over half.", "The remaining notes are on the crystal's structure and ground state.", "In our tests on compounds of Rh, Ir, Pd, Pt or Au with oxygen or a halogen, the gap in r²SCAN+rVV10 was typically 30 to 50% narrower than HSE06's, which may itself be too wide."], "structure": {"cell": {"a": 4.871, "b": 8.033, "c": 8.324}, "sites": [["Cs", "1a", 0, 0, 0], ["Rb", "1g", 0, 0.5, 0.5], ["Pd", "1d", 0.5, 0, 0.5], ["I", "4v", 0.5, 0.2341, 0.2768]], "relaxed_in": "r²SCAN+rVV10", "starting_structure": "a calculated one from the Open Quantum Materials Database"}, "values": {"sites": {"Cs": {"Vzz_1e21_V_per_m2": 2.54, "asymmetry": 0.21, "isotope": "133Cs", "quadrupole_coupling_size_MHz": 0.21, "highest_NQR_line_MHz": 0.045}, "Rb": {"Vzz_1e21_V_per_m2": -1.3, "asymmetry": 0.8, "isotope": "87Rb", "quadrupole_coupling_size_MHz": 4.2, "highest_NQR_line_MHz": 2.31}, "Pd": {"Vzz_1e21_V_per_m2": null}, "I": {"Vzz_1e21_V_per_m2": 53.7, "asymmetry": 0.18, "Vzz_axis": "towards a neighbouring Pd", "isotope": "127I", "quadrupole_coupling_size_MHz": 893, "highest_NQR_line_MHz": 266}}}, "ground_state": {"method": "r²SCAN+rVV10", "program": "dft", "energy_above_hull_meV_per_atom": 28, "magnetic_order": "none"}, "notes_on_the_results": {"notes": ["In 10²¹ V/m², Vzz comes out as −15.6 (asymmetry 0.00) at Pd. That isn't given as a value, since it's what is left of large parts that cancel, on which our codes have disagreed.", "By Löwdin's projections, I's p orbital along the axis of Vzz holds 1.56 electrons, and the two across it 1.89 each on average. These counts move charge from anions to cations, so they compare only between sites with like neighbours, and to about 0.03 electron. In our tests such counts followed large changes of a gradient, but not always those of about 10%."]}, "run_times": {"this_property": ["r²SCAN+rVV10 single point with electric field gradients (7 atoms, 128 k-points): 36 s on 4 vCPUs (Intel Xeon).", "r²SCAN+rVV10 single point (7 atoms, 128 k-points): 42 s on 4 vCPUs (Intel Xeon).", "Together these used 5.2 vCPU-minutes."]}}